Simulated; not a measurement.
{"formula": "K2HgMnCl6", "space_group": "P-1", "property": "refractive index and optical absorption", "method": {"name": "r²SCAN+U+rVV10 by independent particles, moved to HSE06's gap, without excitons, local fields, phonons or spin–orbit coupling", "program": "dft", "known_error": "We have no test on magnets, and in our tests on 54 other crystals with direct gaps over 1.2 eV, it missed the refractive index measured below the gap by 3% on average."}, "notes": ["In a magnet one shift for all transitions is crude, and those within an ion's own shell, which colour many such crystals, are missing. If p, d or f levels of Hg form a band edge, spin–orbit coupling mixes them, which can brighten a weak or forbidden transition, though not one that parity forbids, and can shrink the spread between polarisations.", "The onsets share the error of HSE06's gap. We have no test on such magnets, and in our tests on 44 magnetic insulators of 3d metals HSE06 missed the measured gap by 0.7 eV on average.", "The remaining notes are on the crystal's structure and ground state.", "In our tests on five chlorides and bromides, the gap in r²SCAN with a U was up to 1.5 eV too narrow.", "r²SCAN+U+rVV10 can choose the wrong magnetic order, or give one to a crystal that really has none."], "values": {"refractive_index_at_long_wavelengths": 1.85, "electronic_permittivity": 3.43, "refractive_index_at_589_nm": 1.92, "refractive_index_at_589_nm_by_polarisation": {"at 44° from b": 1.9, "at 45° from c": 1.92, "at 43° from a": 1.93}, "birefringence_at_long_wavelengths": 0.022, "birefringence_at_589_nm": 0.027, "abbe_number": null, "onset_of_direct_absorption_at_1_per_μm_eV": 3.22, "onset_above_band_gap_eV": 0.86, "onset_of_direct_absorption_at_10_per_μm_eV": 3.61, "direct_absorption_at_589_nm_per_μm": 0, "efficiency_of_an_ideal_solar_cell_0.5_μm_thick_by_direct_absorption_percent": 3.7}, "structure": {"cell": {"a": 6.996, "b": 7.189, "c": 7.052, "alpha": 118.73, "beta": 90.27, "gamma": 119.07}, "sites": [["K", "2i", 0.2556, 0.499, 0.7389], ["Hg", "1a", 0, 0, 0], ["Mn", "1f", 0.5, 0, 0.5], ["Cl", "2i", 0.1916, 0.0023, 0.6793], ["Cl", "2i", 0.3037, 0.9654, 0.173], ["Cl", "2i", 0.2767, 0.5185, 0.2841]], "relaxed_in": "r²SCAN+U+rVV10 (U = 1.7 eV on Mn)", "starting_structure": "a calculated one from the Alexandria database"}, "ground_state": {"method": "r²SCAN+U+rVV10", "program": "dft", "energy_above_hull_meV_per_atom": 31, "magnetic_order": "antiferromagnetic"}, "notes_on_the_results": {"notes": ["Every transition is moved up by 0.72 eV, which makes the least direct gap 2.37 eV, as in HSE06. That is also its band gap.", "The transition across r²SCAN+U+rVV10's least direct gap is forbidden or nearly so: its Kane energy 2|p|²/m is under 0.01 eV. The first transition at that point whose mean Kane energy is 1 eV or more lies 1.57 eV higher.", "Direct absorption that is under 1 per μm, but can still matter in a thick piece, begins at the least direct gap of 2.37 eV.", "Some polarisation reaches 1 per μm at 3.10 eV, and at 3.42 eV all of them do, a spread of 0.33 eV. The first polarisation lies at 52° from a and the last at 44° from c, 89° apart.", "Up to 9 eV, the mean ε₂, smoothed by 0.1 eV, has peaks of 2.4 at 4.0 eV and 3.3 at 6.9 eV.", "The mean index rises by 0.0636 from 656 to 486 nm, for an Abbe number of 14.5, which doesn't count, since the crystal absorbs at or near those wavelengths.", "Sunlight (AM1.5G) offers 7.9 mA/cm² above the band gap of 2.37 eV, of which a film 500 nm thick on a mirror, with no reflection at its front, absorbs 2.0. With only the radiative loss of a perfect absorber with that gap, a film's efficiency would be 3.7%."]}, "run_times": {"this_property": ["HSE06 single point with band energies (20 atoms, 18 k-points, bands at 2 k-points, spin-polarised): 33 s on 32 vCPUs (Intel Xeon).", "r²SCAN+U+rVV10 single point with independent-particle optics (20 atoms, 90 k-points, 199 bands, k·p interpolation between the k-points, spin-polarised): 1.8 min on 16 vCPUs (Intel Xeon).", "r²SCAN+U+rVV10 single point with independent-particle optics (20 atoms, 90 k-points, 1 k-point for the optics, 46 empty bands, spin-polarised): 2.6 min on 16 vCPUs (Intel Xeon).", "Together these used 88 vCPU-minutes."]}}